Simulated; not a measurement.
{"formula": "PrEr3S6", "space_group": "P2_1/m", "property": "infrared spectrum", "method": {"name": "r²SCAN, from the harmonic vibrations at Γ and the Born charges", "program": "our DFT code", "known_error": "In our tests of r²SCAN on 200 measured infrared and Raman lines of 41 crystals, half of the frequencies were within 1.6% and nine in ten within 7%, soft ones worst, but no intensity was compared with a measurement; none of those tests used our PAW files with 4f in the core."}, "notes": ["By symmetry, the optical modes are 20Ag + 10Bg, seen in Raman spectra alone; and 9Au + 18Bu, seen in infrared spectra alone.", "Only a few kinds of bond are examined in naming a mode's motion, so it may also stretch others.", "The lines are at their harmonic, transverse frequencies. Stability away from Γ wasn't calculated. Intensities are areas, averaged over directions and for a mole of the formula as it's written. A relative one has the largest as 100, and is null where symmetry forbids the line. Brackets give the direction of the field that is absorbed. Only the main shares of the kinetic energy are given.", "The remaining notes are on the crystal's structure and ground state.", "Pr and Er are calculated as trivalent, with their 4f electrons held in the core, so those moments and levels are left out. Their PAW files are pslibrary's, regenerated with an added f projector that was set by agreement with VASP.", "The gap in r²SCAN is typically 20 to 30% too narrow, by our tests."], "values": {"infrared_active_lines": 27, "strongest_line_cm-1": 188, "its_intensity_km_per_mol": 1345, "total_intensity_km_per_mol": 4869, "highest_polar_longitudinal_frequency_cm-1": 352, "lines": [{"frequency_cm-1": 44, "symmetry": "Au (∥ b)", "relative_intensity": 0, "raman_active": false, "kinetic_energy": "Er 80%, S 18%"}, {"frequency_cm-1": 59, "symmetry": "Au (∥ b)", "relative_intensity": 0, "raman_active": false, "kinetic_energy": "Er 88%"}, {"frequency_cm-1": 62, "symmetry": "Ag", "relative_intensity": null, "raman_active": true, "kinetic_energy": "Er 75%, Pr 16%"}, {"frequency_cm-1": 62, "symmetry": "Bg", "relative_intensity": null, "raman_active": true, "kinetic_energy": "Er 89%"}, {"frequency_cm-1": 65, "symmetry": "Bu (⊥ b)", "relative_intensity": 0, "raman_active": false, "kinetic_energy": "Er 74%"}, {"frequency_cm-1": 67, "symmetry": "Bg", "relative_intensity": null, "raman_active": true, "kinetic_energy": "Er 87%"}, {"frequency_cm-1": 70, "symmetry": "Bu (⊥ b)", "relative_intensity": 0, "raman_active": false, "kinetic_energy": "Er 69%, Pr 22%"}, {"frequency_cm-1": 71, "symmetry": "Ag", "relative_intensity": null, "raman_active": true, "kinetic_energy": "Er 84%"}, {"frequency_cm-1": 72, "symmetry": "Bg", "relative_intensity": null, "raman_active": true, "kinetic_energy": "Er 82%"}, {"frequency_cm-1": 78, "symmetry": "Au (∥ b)", "relative_intensity": 0, "raman_active": false, "kinetic_energy": "Pr 70%, Er 25%"}, {"frequency_cm-1": 82, "symmetry": "Ag", "relative_intensity": null, "raman_active": true, "kinetic_energy": "Er 77%"}, {"frequency_cm-1": 82, "symmetry": "Bg", "relative_intensity": null, "raman_active": true, "kinetic_energy": "Pr 82%, Er 15%"}, {"frequency_cm-1": 98, "symmetry": "Bu (⊥ b)", "relative_intensity": 0, "raman_active": false, "kinetic_energy": "Er 66%, Pr 21%"}, {"frequency_cm-1": 101, "symmetry": "Ag", "relative_intensity": null, "raman_active": true, "kinetic_energy": "Er 58%, Pr 29%"}, {"frequency_cm-1": 113, "symmetry": "Ag", "relative_intensity": null, "raman_active": true, "kinetic_energy": "Er 88%"}, {"frequency_cm-1": 118, "symmetry": "Bu (⊥ b)", "relative_intensity": 2, "raman_active": false, "kinetic_energy": "Er 79%"}, {"frequency_cm-1": 126, "symmetry": "Ag", "relative_intensity": null, "raman_active": true, "kinetic_energy": "Er 67%, Pr 24%"}, {"frequency_cm-1": 127, "symmetry": "Bu (⊥ b)", "relative_intensity": 0, "raman_active": false, "kinetic_energy": "Er 48%, Pr 39%"}, {"frequency_cm-1": 128, "symmetry": "Ag", "relative_intensity": null, "raman_active": true, "kinetic_energy": "Pr 64%, Er 29%"}, {"frequency_cm-1": 135, "symmetry": "Bu (⊥ b)", "relative_intensity": 1, "raman_active": false, "kinetic_energy": "Er 59%, Pr 28%"}, {"frequency_cm-1": 151, "symmetry": "Ag", "relative_intensity": null, "raman_active": true, "kinetic_energy": "Er 49%, S 27%, Pr 25%"}, {"frequency_cm-1": 175, "symmetry": "Ag", "relative_intensity": null, "raman_active": true, "kinetic_energy": "S 74%, Er 16%"}, {"frequency_cm-1": 178, "symmetry": "Bu (⊥ b)", "relative_intensity": 42, "raman_active": false, "kinetic_energy": "S 81%"}, {"frequency_cm-1": 182, "symmetry": "Bu (⊥ b)", "relative_intensity": 50, "raman_active": false, "kinetic_energy": "S 81%"}, {"frequency_cm-1": 188, "symmetry": "Au (∥ b)", "relative_intensity": 100, "raman_active": false, "kinetic_energy": "S 81%", "motion": "stretches Er–S"}, {"frequency_cm-1": 189, "symmetry": "Au (∥ b)", "relative_intensity": 17, "raman_active": false, "kinetic_energy": "S 87%", "motion": "stretches Er–S"}, {"frequency_cm-1": 198, "symmetry": "Ag", "relative_intensity": null, "raman_active": true, "kinetic_energy": "S 90%", "motion": "stretches Er–S"}, {"frequency_cm-1": 203, "symmetry": "Bg", "relative_intensity": null, "raman_active": true, "kinetic_energy": "S 93%", "motion": "stretches Er–S"}, {"frequency_cm-1": 204, "symmetry": "Bu (⊥ b)", "relative_intensity": 18, "raman_active": false, "kinetic_energy": "S 91%", "motion": "stretches Er–S"}, {"frequency_cm-1": 204, "symmetry": "Au (∥ b)", "relative_intensity": 2, "raman_active": false, "kinetic_energy": "S 90%", "motion": "stretches Er–S"}, {"frequency_cm-1": 209, "symmetry": "Bu (⊥ b)", "relative_intensity": 41, "raman_active": false, "kinetic_energy": "S 88%", "motion": "stretches Er–S"}, {"frequency_cm-1": 215, "symmetry": "Ag", "relative_intensity": null, "raman_active": true, "kinetic_energy": "S 87%", "motion": "stretches Er–S"}, {"frequency_cm-1": 216, "symmetry": "Bg", "relative_intensity": null, "raman_active": true, "kinetic_energy": "S 95%", "motion": "stretches Er–S"}, {"frequency_cm-1": 220, "symmetry": "Bg", "relative_intensity": null, "raman_active": true, "kinetic_energy": "S 96%", "motion": "stretches Er–S"}, {"frequency_cm-1": 221, "symmetry": "Au (∥ b)", "relative_intensity": 5, "raman_active": false, "kinetic_energy": "S 93%", "motion": "stretches Er–S"}, {"frequency_cm-1": 221, "symmetry": "Ag", "relative_intensity": null, "raman_active": true, "kinetic_energy": "S 92%", "motion": "stretches Er–S"}, {"frequency_cm-1": 226, "symmetry": "Bu (⊥ b)", "relative_intensity": 31, "raman_active": false, "kinetic_energy": "S 86%", "motion": "stretches Er–S"}, {"frequency_cm-1": 228, "symmetry": "Bg", "relative_intensity": null, "raman_active": true, "kinetic_energy": "S 98%", "motion": "stretches Er–S"}, {"frequency_cm-1": 230, "symmetry": "Au (∥ b)", "relative_intensity": 0, "raman_active": false, "kinetic_energy": "S 96%", "motion": "stretches Er–S"}, {"frequency_cm-1": 233, "symmetry": "Bu (⊥ b)", "relative_intensity": 24, "raman_active": false, "kinetic_energy": "S 90%", "motion": "stretches Er–S"}, {"frequency_cm-1": 237, "symmetry": "Ag", "relative_intensity": null, "raman_active": true, "kinetic_energy": "S 98%"}, {"frequency_cm-1": 246, "symmetry": "Bg", "relative_intensity": null, "raman_active": true, "kinetic_energy": "S 93%", "motion": "stretches Er–S"}, {"frequency_cm-1": 248, "symmetry": "Ag", "relative_intensity": null, "raman_active": true, "kinetic_energy": "S 96%"}, {"frequency_cm-1": 250, "symmetry": "Au (∥ b)", "relative_intensity": 5, "raman_active": false, "kinetic_energy": "S 95%", "motion": "stretches Er–S"}, {"frequency_cm-1": 251, "symmetry": "Bg", "relative_intensity": null, "raman_active": true, "kinetic_energy": "S 94%", "motion": "stretches Er–S"}, {"frequency_cm-1": 251, "symmetry": "Bu (⊥ b)", "relative_intensity": 6, "raman_active": false, "kinetic_energy": "S 93%", "motion": "stretches Er–S"}, {"frequency_cm-1": 256, "symmetry": "Ag", "relative_intensity": null, "raman_active": true, "kinetic_energy": "S 97%", "motion": "stretches Er–S"}, {"frequency_cm-1": 266, "symmetry": "Ag", "relative_intensity": null, "raman_active": true, "kinetic_energy": "S 92%", "motion": "stretches Er–S"}, {"frequency_cm-1": 280, "symmetry": "Bu (⊥ b)", "relative_intensity": 0, "raman_active": false, "kinetic_energy": "S 98%", "motion": "stretches Er–S"}, {"frequency_cm-1": 288, "symmetry": "Bu (⊥ b)", "relative_intensity": 0, "raman_active": false, "kinetic_energy": "S 90%", "motion": "stretches Er–S"}, {"frequency_cm-1": 294, "symmetry": "Ag", "relative_intensity": null, "raman_active": true, "kinetic_energy": "S 96%", "motion": "stretches Er–S"}, {"frequency_cm-1": 299, "symmetry": "Bu (⊥ b)", "relative_intensity": 1, "raman_active": false, "kinetic_energy": "S 93%"}, {"frequency_cm-1": 305, "symmetry": "Ag", "relative_intensity": null, "raman_active": true, "kinetic_energy": "S 96%", "motion": "stretches Er–S"}, {"frequency_cm-1": 308, "symmetry": "Bu (⊥ b)", "relative_intensity": 6, "raman_active": false, "kinetic_energy": "S 94%", "motion": "stretches Er–S"}, {"frequency_cm-1": 335, "symmetry": "Bu (⊥ b)", "relative_intensity": 8, "raman_active": false, "kinetic_energy": "S 97%", "motion": "stretches Er–S"}, {"frequency_cm-1": 336, "symmetry": "Ag", "relative_intensity": null, "raman_active": true, "kinetic_energy": "S 96%", "motion": "stretches Er–S"}, {"frequency_cm-1": 347, "symmetry": "Ag", "relative_intensity": null, "raman_active": true, "kinetic_energy": "S 95%", "motion": "stretches Er–S"}]}, "structure": {"cell": {"a": 11.01, "b": 3.964, "c": 11.282, "beta": 108.86}, "sites": [["Pr", "2e", 0.0501, 0.25, 0.1959], ["Er", "2e", 0.1616, 0.25, 0.5874], ["Er", "2e", 0.4428, 0.25, 0.3331], ["Er", "2e", 0.6795, 0.25, 0.0017], ["S", "2e", 0.1202, 0.25, 0.9637], ["S", "2e", 0.3938, 0.25, 0.5575], ["S", "2e", 0.4778, 0.25, 0.1115], ["S", "2e", 0.7321, 0.25, 0.7711], ["S", "2e", 0.8017, 0.25, 0.2514], ["S", "2e", 0.9181, 0.25, 0.5922]], "relaxed_in": "r²SCAN", "starting_structure": "a calculated one from the Materials Project"}, "ground_state": {"method": "r²SCAN", "program": "our DFT code", "energy_above_hull_meV_per_atom": 0, "magnetic_order_without_4f_moments": "none"}, "notes_on_the_results": {"notes": ["The Born charges, as means over directions and each element's atoms, are 3.89 for Pr, 3.86 for Er and −2.58 for S. A line's dipole needn't follow from the mean Born charges, since their principal values run from 3.06 to 4.59 for Er and from −3.27 to −1.81 for S."]}, "run_times": {"this_property": ["Our DFT code, r²SCAN DFPT Γ-point phonons, permittivity and Born charges with their ground state (20 atoms, 48 k-points, 336-point k-mesh for the field's response in a reduced basis): 18 min on 16 vCPUs (AMD EPYC)."]}}